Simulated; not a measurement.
{"formula": "C7H11N3O3", "space_group": "P-1", "property": "spin–orbit splittings at the band edges", "method": {"name": "r²SCAN with spin–orbit coupling", "program": "dft", "known_error": "In our tests on 11 semiconductors with no atom heavier than tellurium, r²SCAN's split-off energies were typically 5% under the measured ones (in Carrier and Wei, arXiv:cond-mat/0403409), while its gaps are usually too narrow, and its spin splittings have had only one test against measurement (Sakano et al., arXiv:1205.3005)."}, "notes": ["The bands, and so the gap, were made self-consistent with spin–orbit coupling, with no atom moved.", "The crystal has an inversion, which with time reversal keeps every level twofold, so no band's spins are split.", "Coordinates of k are in the reciprocal axes of the conventional cell.", "The remaining notes are on the crystal's structure and ground state.", "In a crystal of molecules, the gap in r²SCAN+rVV10 was typically 35 to 45% narrower than by G₀W₀ in our tests."], "structure": {"cell": {"a": 6.432, "b": 7.66, "c": 9.589, "alpha": 105.45, "beta": 105.65, "gamma": 104.64}, "sites": [["C", "2i", 0.0636, 0.1972, 0.2388], ["C", "2i", 0.1009, 0.1829, 0.3801], ["C", "2i", 0.2224, 0.5399, 0.346], ["C", "2i", 0.2515, 0.3814, 0.6631], ["C", "2i", 0.264, 0.5322, 0.4919], ["C", "2i", 0.3491, 0.5876, 0.736], ["C", "2i", 0.4332, 0.6954, 0.9051], ["H", "2i", 0.012, 0.9285, 0.8667], ["H", "2i", 0.0549, 0.0467, 0.3976], ["H", "2i", 0.0678, 0.265, 0.8435], ["H", "2i", 0.0818, 0.3715, 0.1095], ["H", "2i", 0.1821, 0.8063, 0.1501], ["H", "2i", 0.2683, 0.676, 0.3277], ["H", "2i", 0.3522, 0.6087, 0.9625], ["H", "2i", 0.4159, 0.1271, 0.7262], ["H", "2i", 0.3803, 0.2661, 0.0412], ["H", "2i", 0.473, 0.9353, 0.6862], ["H", "2i", 0.3969, 0.8297, 0.9285], ["O", "2i", 0.0185, 0.7312, 0.086], ["O", "2i", 0.2125, 0.2479, 0.7177], ["O", "2i", 0.4583, 0.9227, 0.2745], ["N", "2i", 0.1221, 0.3742, 0.2227], ["N", "2i", 0.1996, 0.3508, 0.5079], ["N", "2i", 0.3548, 0.6739, 0.6314]], "relaxed_in": "r²SCAN+rVV10", "starting_structure": "a measured one from the Crystallography Open Database"}, "values": {"r²SCAN_gap_without_the_coupling_eV": 2.13, "r²SCAN_gap_with_the_coupling_eV": 2.13, "valence_top_at": "near k = (0.17, 0.17, 0)", "conduction_bottom_at": "near k = (−0.47, 0.06, 0.29)", "valence_spin_splitting_meV": 0, "valence_spin_splitting_coefficient_α_eV_Å": 0, "conduction_spin_splitting_meV": 0, "conduction_spin_splitting_coefficient_α_eV_Å": 0}, "ground_state": {"method": "r²SCAN+rVV10", "program": "dft", "energy_above_hull_meV_per_atom": 167, "magnetic_order": "none"}, "notes_on_the_results": {"notes": ["Without the coupling, neither edge is a threefold level that lies clear of the other bands, so no split-off energy is given."]}, "run_times": {"this_property": ["r²SCAN single point, 2 runs (48 atoms): 7 s (36 k-points) and 16 s (120 k-points) on 16 vCPUs (AMD EPYC).", "r²SCAN single point with band energies, 3 runs (48 atoms, 36 k-points): from 10 s (bands at 15 k-points) to 26 s (bands at 117 k-points) on 16 vCPUs (AMD EPYC), summing to 48 s.", "r²SCAN+SOC single point with band energies (48 atoms, 36 k-points, with a search for the band edges over many further k-points): 24 s on 16 vCPUs (AMD EPYC).", "Together these used 25 vCPU-minutes."]}}